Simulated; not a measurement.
{"formula": "HfV4B2", "space_group": "Cmmm", "property": "relaxed structure and formation energy", "method": {"name": "r²SCAN", "program": "dft", "known_error": "On magnetic metals in our tests, it missed measured formation enthalpies by 0.08 eV per atom and volumes by 2% on average. Its competing phases and elements may have used any of our builds. Put on one zero, their energies agreed within 0.13 meV per atom in nine of ten, but about one magnetic run in fifty ended in another state."}, "notes": ["A learned potential took the relaxation's first steps, and DFT finished it. No distortion of lower symmetry was looked for, except any that an order of spins or orbitals brings, so the crystal may be unstable against one.", "The values with spin–orbit coupling rest on a further run, with no atom moved and the spins started along c. All the others leave it out.", "The hull is built from a list of measured and predicted phases of these elements, in the same method. Most of those were relaxed by a learned potential and then loosely by DFT, which in a few left the potential's cell as it was.", "In our tests the cohesive energies of 22 transition metals missed by 0.4 eV per atom on average, and a compound carries its elements' errors in proportion.", "The states at the Fermi level are averaged over about 0.1 eV.", "A label such as V1 counts that element's sites, in the structure's order.", "The formation energy is relative to hcp Hf, bcc V and α-rhombohedral B.", "Our list of phases has no other structure of this formula, so none was compared."], "caution": "Some of these results are doubtful; see the notes after them.", "structure": {"cell": {"a": 3.407, "b": 14.444, "c": 3.408}, "sites": [["Hf", "2a", 0, 0, 0], ["V", "4i", 0, 0.3294, 0], ["V", "4j", 0, 0.1702, 0.5], ["B", "4j", 0, 0.4389, 0.5]], "relaxed_in": "r²SCAN", "before_relaxation": {"source": "a calculated one from the Alexandria database", "space_group": "Cmmm", "cell": {"a": 3.417, "b": 14.453, "c": 3.425}, "sites": [["Hf", "2a", 0, 0, 0], ["V", "4i", 0, 0.3298, 0], ["V", "4j", 0, 0.1701, 0.5], ["B", "4j", 0, 0.4388, 0.5]]}}, "values": {"formation_energy_eV_per_atom": -0.488, "energy_above_hull_meV_per_atom": 81, "cohesive_energy_eV_per_atom": 5.84, "band_gap_eV": 0.0, "states_at_fermi_level_per_eV_per_atom": 0.5, "unenhanced_sommerfeld_coefficient_mJ_per_K2_per_mol_of_atoms": 1.18, "density_g_per_cm3": 8.0, "volume_Å3_per_atom": 11.98, "magnetic_order": "ferrimagnetic", "kind_of_order_is_decided_in_this_method": false, "net_moment_μB_per_formula_unit": 0.01, "formation_energy_with_spin_orbit_eV_per_atom": -0.488, "band_gap_with_spin_orbit_eV": 0.0, "states_at_fermi_level_with_spin_orbit_per_eV_per_atom": 0.5, "dimensions_of_bonding": 3, "is_polar": false, "nearest_neighbours_Å": {"B–B": 1.77, "V–B": 2.32, "Hf–B": 2.57}, "neighbours": {"Hf": "8 B at 2.57 Å, 8 V (4 at 2.99 and 4 at 3.00 Å) and 4 Hf at 3.41 Å", "V1": "2 B at 2.32 Å, 8 V (4 at 2.41 and 4 at 2.86 Å) and 2 Hf at 3.00 Å", "V2": "2 B at 2.32 Å, 8 V (4 at 2.41, 2 at 2.86 and 2 at 2.87 Å) and 2 Hf at 2.99 Å", "B": "1 B at 1.77 Å, 4 V at 2.32 Å and 4 Hf at 2.57 Å"}, "lowest_mixture_of_other_formulas": [{"formula": "V3B2", "space_group": "P4/mbm", "share_of_atoms": 0.714, "formation_energy_eV_per_atom": -0.796, "structure_is_from": "the Materials Project"}, {"formula": "Hf", "share_of_atoms": 0.143}, {"formula": "V", "share_of_atoms": 0.143}], "energy_above_that_mixture_meV_per_atom": 81}, "notes_on_the_results": {"notes": ["The magnetic order is undecided, since the lowest states are too close to rank with confidence. DFT often gives a metal weak moments that the real one lacks, so this one's may not be real."]}, "run_times": {"relaxation_and_ground_state": ["The learned potential PET-OMat, first guess at the structure, which DFT may not use (7 atoms): 8 s on 4 vCPUs (AMD EPYC).", "r²SCAN single point, 16 runs: from 8 s (7 atoms, 384 k-points, light settings) to 88 s (14 atoms, 192 k-points, spin-polarised, light settings) on 4 vCPUs (AMD EPYC), summing to 8.0 min.", "r²SCAN single point, 14 runs (spin-polarised): from 11 s to 34 s (both of those: 14 atoms, 192 k-points, light settings) on 16 vCPUs, summing to 4.2 min.", "r²SCAN relaxation (7 atoms, 448 k-points, 6 steps): 19 s on 4 vCPUs (AMD EPYC).", "r²SCAN relaxation, 3 runs (7 atoms, 1,024 k-points): from 12 s (6 steps) to 31 s (spin-polarised, 5 steps) on 16 vCPUs (AMD EPYC), summing to 67 s.", "r²SCAN single point with band energies (7 atoms, 1,024 k-points, bands at 412 k-points, spin-polarised): 33 s on 16 vCPUs (AMD EPYC).", "r²SCAN single point with density of states (7 atoms, 200 k-points, 1,600-point k-mesh for the density of states, spin-polarised): 12 s on 16 vCPUs (AMD EPYC).", "r²SCAN+SOC single point with density of states (7 atoms, 200 k-points, 1,600-point k-mesh for the density of states): 21 s on 16 vCPUs (AMD EPYC).", "Together these used 2.3 vCPU-hours."]}}